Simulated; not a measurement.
{"formula": "GdNiC2", "space_group": "Amm2", "property": "orbital make-up of the electronic states", "method": {"name": "r²SCAN, with Löwdin's projections of the states", "program": "our DFT code", "known_error": "In our tests on 61 crystals, our DFT code and VASP agreed within 0.05 eV on a centre and 1 point on a share nine times in ten, but another choice of orbitals often changes a share by 10 to 60% of itself, and typically moves a centre by 0.1 eV, or by 0.3 for an early metal's d and 0.7 for a metal's p."}, "notes": ["Our DFT code projects the states on free atoms' orbitals, made orthogonal by Löwdin's method, and our own script averages over energy, so counts and shares are approximate.", "A shell's centre is the mean energy of the middle 80% of its filled states, over all its element's atoms, and its marks are the means around their 10% and 90% points. Its count includes its share of the bonds, so a formally empty shell has one too.", "r²SCAN puts Gd's filled 4f states about 3 eV too high, and its empty ones too low.", "Energies are from the Fermi level, and states are counted down to −12 eV, or −17 for Gd 5d and C 2p. A shell may have gaps between its marks, so its centre is a mean and needn't be a level. Weight in a distant band can pull a mark far out, and the centre too.", "Densities of states are of both spins, and are converged to about 5%, except beside narrow peaks and in dips. Those at the Fermi level are averaged over about 0.1 eV, so beside a steep edge they take in its tail.", "The rest of the states lies in shells that aren't named, such as most elements' outer s, or in no orbital, as between the atoms. Most metals' empty p shells aren't projected on, so their neighbours' counts and shares take in part of that weight.", "The d shell of Gd is wide enough to take in part of the neighbours' states, so its weight in the filled states and at the Fermi level can be too high.", "These states are calculated without spin–orbit coupling, which would split Gd 4f.", "The remaining notes are on the crystal's structure and ground state.", "r²SCAN can choose the wrong magnetic order in a metal."], "structure": {"cell": {"a": 3.686, "b": 4.493, "c": 6.009}, "sites": [["Gd", "2a", 0, 0, 0], ["Ni", "2b", 0.5, 0, 0.3898], ["C", "4e", 0.5, 0.1519, 0.6993]], "relaxed_in": "r²SCAN", "starting_structure": "a calculated one from the Materials Project"}, "values": {"filled_shells": {"Gd 5d": {"electrons_per_atom": 2.0, "centre_eV": -4.01, "lower_mark_eV": -10.7, "upper_mark_eV": -0.5}, "Gd 4f": {"electrons_per_atom": 7.1, "centre_eV": -5.32, "lower_mark_eV": -5.6, "upper_mark_eV": -5.1}, "Ni 3d": {"electrons_per_atom": 8.7, "centre_eV": -2.85, "lower_mark_eV": -5.3, "upper_mark_eV": -1.6}, "C 2p": {"electrons_per_atom": 3.3, "centre_eV": -5.58, "lower_mark_eV": -10.5, "upper_mark_eV": -2.1}}, "states_at_the_fermi_level_per_eV_per_atom": 0.25, "mean_states_per_eV_per_atom_in_ranges_from_the_fermi_level": {"−1.5 to 0 eV": 0.26, "−0.3 to 0 eV": 0.24, "0 to 0.3 eV": 0.35, "0 to 1.5 eV": 0.49}, "shares_at_the_fermi_level_percent": {"Gd 5d": 39, "C 2p": 26, "Ni 3d": 25, "Gd 4f": 3, "the rest": 8}, "states_at_the_fermi_level_per_eV_per_atom_of_its_element": {"Gd 5d": 0.39, "Gd 4f": 0.025, "Ni 3d": 0.25, "C 2p": 0.13}}, "ground_state": {"method": "r²SCAN", "program": "our DFT code", "energy_above_hull_meV_per_atom": 0, "magnetic_order": "antiferromagnetic"}, "notes_on_the_results": {"notes": ["Within 1.5 eV of the Fermi level the density of states, per eV and atom and averaged over about 0.1 eV, is highest (1.13) at the upper end of that range. Within 1.5 eV of the Fermi level it is lowest (0.17) at −1.15 eV."]}, "run_times": {"this_property": ["Our DFT code, r²SCAN single point with density of states (16 atoms, 6×6×6 k-mesh, 1,584-point k-mesh for the density of states, spin-polarised): 2.7 min on 16 vCPUs (AMD EPYC)."]}}